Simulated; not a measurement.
{"formula": "Bi2Se2S", "space_group": "R3m", "property": "point defect", "of": {"defect": "F on Se's site", "site": ["Se", "3a", 0, 0, 0.3876]}, "method": {"name": "HSE06 supercell at one k-point, with the atoms held where r²SCAN+rVV10 left them after a search in PBEsol, and corrected for its size", "program": "VASP 6.6.1, with our DFT code for the band gap and the permittivities, and pydefect 0.10.1 for the correction"}, "notes": ["Charges from +1 to −1 were calculated, in a supercell of 50 atoms whose images lie 10.9 Å apart. There, at one mean-value k-point, away from Γ, VASP relaxed eleven defect structures with PBEsol, and then, with r²SCAN+rVV10, the best at each charge that the defect held. A relaxation stops, often at its first step in the second functional, once it is predicted to gain under 4 meV more in the first or 8 meV in the second, and that gain is counted. One that runs out of steps may have up to 50 meV left. The size correction (after Kumagai and Oba) uses a static permittivity of 13 to 83 by axis. Of two sites it is on the one that is lowest at a charge of +1, by 0.29 eV in PBEsol. Its other charges were started only there, and on another site its levels may differ.", "Only the nearest neighbours are listed, so longer bonds may be left out.", "A shallow level's depth isn't the hybrid's own, since the model takes its mass and permittivity from the study in r²SCAN.", "The remaining notes are on the crystal's structure and ground state.", "The ground state's two gaps alone don't show whether spin–orbit coupling has inverted the bands.", "Without spin–orbit coupling, the gap in r²SCAN+rVV10 of a compound of Pb, Bi or Po can be far wider than the real one, as it is in PbTe and Bi₂Te₃.", "With spin–orbit coupling a gap in r²SCAN+rVV10 is usually too narrow, unless the bands are inverted, so it needn't be nearer the real one than the gap without."], "caution": "Some of these results are doubtful; see the notes after them.", "structure": {"cell": {"a": 4.104, "c": 28.899}, "sites": [["Bi", "3a", 0, 0, 0], ["Bi", "3a", 0, 0, 0.1981], ["Se", "3a", 0, 0, 0.3876], ["Se", "3a", 0, 0, 0.5985], ["S", "3a", 0, 0, 0.8168]], "relaxed_in": "r²SCAN+rVV10", "starting_structure": "a calculated one from the Open Quantum Materials Database"}, "values": {"host_band_gap_eV": 1.11, "stable_charges": [1, 0], "transition_levels": [{"charges": "+1/0", "above_valence_band_eV": 1.11, "below_conduction_band_eV": 0.0, "kind": "shallow donor"}]}, "ground_state": {"method": "r²SCAN+rVV10", "program": "our DFT code", "energy_above_hull_meV_per_atom": 23, "magnetic_order": "none"}, "notes_on_the_results": {"notes": ["VASP then ran HSE06 on two of the defect's structures and on the perfect cell, with the atoms held. Those are the states that were stable in r²SCAN or might become so, and the hybrid hasn't tested any other charge. The valence-band top is the perfect cell's highest level, moved by r²SCAN's step from its k-point to the true top, and the gap of 1.1 eV is HSE06's by our DFT code. These values leave out spin–orbit coupling, which narrows the ground state's gap by 0.65 eV.", "As the Fermi level rises through the gap, the defect's charge goes from +1 to 0. (+1/0) is shallow: no deeper state of its electron was found, and a hydrogen-like model with a calculated band mass of 0.21 free-electron masses binds it by under 0.01 eV. No negative state was found to be stable in the gap.", "Counting from the valence-band top, the study from r²SCAN+rVV10's energies, in the same gap, has (+1/0) shallow, under 0.01 eV from the conduction-band bottom by a hydrogen-like model.", "At a charge of +1, it has 3 Bi at 2.49 to 2.52 Å, where Se had 3 Bi at 2.84 Å, and lies 0.9 Å off the site.", "In HSE06 some of the charge is in a band at a charge of 0, so that state is left out.", "At a charge of −1 the extra electrons spread widely from each of the search's usual starting structures that settled in PBEsol, whose conduction band lies too low. So four distorted starting structures were relaxed again at a k-point where that band lies 0.33 eV higher. None gave a settled structure with those electrons localised in the gap. A DX centre isn't ruled out.", "These further numbers aren't settled. A state at a charge of 0 isn't counted, since some of the charge is in a band. If it is counted, then by HSE06's own states, at +1 and 0, (+1/0) lies 0.26 eV inside the conduction band. The energy of so spread an electron depends on the cell. At its one k-point, the perfect crystal's lowest empty level lies 0.53 eV above the conduction-band bottom, and the electron gains up to 0.09 eV by exchange with itself.", "The remaining notes are on the crystal's structure and ground state.", "The crystal lies 23 meV per atom above another structure of this formula, one built by analogy with a form of Bi₂Te₂S, in space group R-3m."], "on_the_method": {"known_error": "Twenty donors' levels were 0.13 eV from measured ones on average, but the eight deeper than 0.1 eV were 0.3 off and the worst 1.2."}}, "run_times": {"this_property": ["Our DFT code, r²SCAN single point, 2 runs (5 atoms): 7 s (100 k-points) and 9 s (338 k-points) on 4 vCPUs (AMD EPYC).", "Our DFT code, r²SCAN single point with band energies, 2 runs (5 atoms, 200 k-points): 10 s (bands at 7 k-points) and 19 s (bands at 104 k-points) on 4 vCPUs (AMD EPYC).", "Our DFT code, HSE06 single point with band energies (5 atoms, 121 k-points, bands at 5 k-points): 90 s on 16 vCPUs (AMD EPYC).", "Our DFT code, r²SCAN single point with band energies (5 atoms, 144 k-points, bands at 4 k-points): 7 s on 4 vCPUs (AMD EPYC).", "Our DFT code, r²SCAN DFPT Γ-point phonons, permittivity and Born charges with their ground state (5 atoms, 200 k-points, 675-point k-mesh for the density and further k-points of its own for the field's response): 69 s on 16 vCPUs (AMD EPYC).", "pydefect, finite-size charge corrections, 11 runs: 2 to 3 s each on 4 vCPUs, summing to 25 s.", "Its runs, timed or not, include those on the perfect crystal, and the semilocal search for the defect's structures."]}}